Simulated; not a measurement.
{"formula": "LiSrGe2", "space_group": "Pnma", "property": "electron–phonon coupling and superconductivity", "method": {"name": "An attempt at harmonic phonons and their coupling to the electrons by linear response in r²SCAN, without spin–orbit coupling, and then at the isotropic Eliashberg equations, with an assumed μ* of 0.13, the conventional value (arXiv:cond-mat/9604124), which we take at the phonons' root mean square energy", "program": "dft"}, "notes": ["The DFT code relaxed the crystal again in r²SCAN, where its volume is the same. Linear response gave its harmonic phonons and their coupling to the electrons, on a mesh that stands for a supercell 11 Å wide. The electrons' smearing of 0.4 eV, with which the phonons were calculated, can hide a weak charge-density wave. For the sums over the Fermi surface, the phonons and their coupling were interpolated onto a much denser mesh."], "caution": "Some of these results are doubtful; see the notes after them.", "values": {"electron_phonon_coupling_lambda": null, "superconducting_temperature_K": null}, "structure": {"cell": {"a": 7.159, "b": 4.471, "c": 11.57}, "sites": [["Li", "4c", 0.1237, 0.25, 0.0607], ["Sr", "4c", 0.1368, 0.25, 0.356], ["Ge", "4c", 0.0362, 0.25, 0.8386], ["Ge", "4c", 0.1926, 0.25, 0.6453]], "relaxed_in": "r²SCAN", "starting_structure": "a calculated one from the Materials Project"}, "ground_state": {"method": "r²SCAN", "program": "dft", "energy_above_hull_meV_per_atom": 0, "magnetic_order": "none"}, "notes_on_the_results": {"notes": ["No value is given. Its Fermi surface has features that are too fine for the mesh. There were 2 runs, in which the phonons' mesh, the k-points and the Fermi surface's mesh stood for supercells of the following widths. At 11, 34 and 92 Å, the Fermi surface wasn't well resolved, and λ was 0.40. At 11, 34 and 137 Å, the same happened. No larger mesh was tried, by our limits on a calculation's memory and time.", "The run's numbers follow all the same. They may be far off.", "Coupling: λ = 0.40, with 0.29 states per eV per atom at r²SCAN's Fermi level. The density of states is averaged over much less than 0.1 eV, and a mean over that range differs from it. The phonons that couple have a logarithmic mean of 15.3 meV and a root mean square of 20.9 meV, so λ⟨ω²⟩ = 174 meV². That product goes inversely as the mass of the atoms that move, so it weighs light atoms most, and compares the strength of scattering only between crystals of like masses. The highest phonon is 44.9 meV.", "Phonons under 13.4 meV give half of λ. By wavevector, the 27% of the zone that couples most strongly gives half. The three lowest of the 48 branches give 8%. By the atoms that move, Li gives 0.06, Sr gives 0.12 and Ge gives 0.22.", "Transition: the isotropic Eliashberg equations give 0.27 K with an assumed repulsion of μ* = 0.13 at the phonons' root mean square energy, 0.65 K with 0.10 and none down to 0.1 K with 0.16. McMillan's formula gives 0.33 K, and Allen and Dynes's 0.33 K.", "The anisotropic equations, which let the gap vary over the Fermi surface as it can in a clean crystal, and follow the density of states away from the Fermi level, give 0.31 K. At a quarter of that temperature, the middle 90% of the states at the Fermi level have gaps of 0.032 to 0.054 meV, a spread of 50% of their mean. With a transition under 1 K, that spread is unsure, and isn't among the values.", "The coupling makes the electrons 1 + λ = 1.40 times as heavy, and with that their heat capacity over the temperature is γ = 3.84 mJ/(mol K²) per formula unit. The bands alone give a plasma energy of E = 3.1 eV and a Fermi speed of v = 0.55 × 10⁶ m/s, in the mean over directions. Without defects, the London penetration depth is then ħc√(1 + λ)/E = 74 nm. Mitrović's fit gives a superconducting gap of Δ = 0.0417 meV for the isotropic transition, and so a coherence length of ħv/(πΔ(1 + λ)) = 1970 nm.", "With an eighth of the points on the mesh for the Fermi surface, λ comes out within 1%, and the transition within 0.1 K. The density of states on the mesh for the Fermi surface is 12% above the converged one, so λ is probably about as much too high. The figure that is given for the states at the Fermi level is the converged one, and not the mesh's. These numbers are from the run at 11, 34 and 137 Å. At q = (0, 0, 0.5), q = (0, 0.5, 0.5), q = (0.5, 0, 0), q = (0.5, 0, 0.5), q = (0.5, 0.5, 0) and q = (0.5, 0.5, 0.5) in the reciprocal axes of the cell that is given, where a distortion would double the primitive cell, the phonons are merely interpolated, so an instability there could be missed.", "The Fermi level lies on a narrow peak, where the density of states is 32% above its mean over about 0.2 eV either way. The smeared phonons don't feel that peak, and scattering would wash it out, so λ may be too high."], "on_the_method": {"known_error": "In our tests on 39 superconductors it gave 0.3 to 5.5 times the measured transition temperature, and typically 1.3 times, on 20 its λ was typically 1.5 times the value inferred from experiment, and a few metals that hardly superconduct, or don't, got transitions of up to 12 K. Those runs had passed the checks that this one failed."}}, "run_times": {"this_property": ["r²SCAN single point (16 atoms, 30 k-points): 21 s on 4 vCPUs (Intel Xeon).", "r²SCAN single point (16 atoms, 240 k-points): 19 s on 16 vCPUs (Intel Xeon).", "r²SCAN relaxation (16 atoms, 120 k-points, 2 steps): 13 s on 16 vCPUs (Intel Xeon).", "r²SCAN DFPT electron–phonon coupling with its ground state, Boltzmann resistivity and Eliashberg equations, 2 runs (16 atoms, 108 k-points, 4-point q-mesh): 2.5 h (2,048-point fine k- and q-mesh) and 2.7 h (6,912-point fine k- and q-mesh) on 60 vCPUs (Intel Xeon).", "Together these used 310 vCPU-hours."]}}